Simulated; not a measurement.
{"formula": "Sc3MnRu4", "space_group": "P4/mmm", "property": "magnetic ground state among collinear orders", "method": {"name": "r²SCAN", "program": "dft", "known_error": "On metals of V to Ni other than oxides and halides in our tests, it told rightly whether a magnet has a net moment or is an antiferromagnet in 82 of 96, made strong magnets' net moments 14% too large on average, and gave moments to 13 of 22 that have no magnetic order. Its competing phases and elements may have used any of our builds. Put on one zero, their energies agreed within 0.13 meV per atom in nine of ten, but about one magnetic run in fifty ended in another state."}, "notes": ["The moments are spins alone, and a site's is that within a sphere whose radius is about 0.4 of its atom's shortest bond.", "Plain r²SCAN's moments in the antiferromagnetic metals that we tested were about right where the measured ones are large, but 1 to 2 μB too high where those are about 2 μB or less. Plain r²SCAN also gives moments, small or large, to many metals that have no magnetic order."], "caution": "Some of these results are doubtful; see the notes after them.", "structure": {"cell": {"a": 3.15, "c": 12.536}, "sites": [["Sc", "1a", 0, 0, 0], ["Sc", "2g", 0, 0, 0.2545], ["Mn", "1b", 0, 0, 0.5], ["Ru", "2h", 0.5, 0.5, 0.1291], ["Ru", "2h", 0.5, 0.5, 0.3889]], "relaxed_in": "r²SCAN", "starting_structure": "a calculated one from the Alexandria database"}, "values": {"magnetic_order": "antiferromagnetic", "kind_of_order_is_decided_in_this_method": true, "net_moment_μB_per_formula_unit": 0.0, "site_moments_μB": {"Mn": [3.38, -3.38]}, "list_of_orders": [{"order": "the ground state's order (spins opposed in half of the Mn–Mn pairs at 3.15 Å, all at 4.45 Å and none at 12.57 Å)", "energy_meV_per_magnetic_atom": -71}, {"order": "spins opposed in half of the Mn–Mn pairs at 3.15 Å, all at 4.45 Å and all at 12.57 Å", "energy_meV_per_magnetic_atom": -66}, {"order": "spins opposed in half of the Mn–Mn pairs at 3.15 Å, half at 4.45 Å and none at 12.57 Å", "energy_meV_per_magnetic_atom": -18.7}, {"order": "spins opposed in none of the Mn–Mn pairs at 3.15 Å, none at 4.45 Å and all at 12.57 Å", "energy_meV_per_magnetic_atom": -6.7}, {"order": "spins opposed in all of the Mn–Mn pairs at 3.15 Å, none at 4.45 Å and none at 12.57 Å", "energy_meV_per_magnetic_atom": -5.6}, {"order": "parallel spins", "energy_meV_per_magnetic_atom": 0}]}, "ground_state": {"method": "r²SCAN", "program": "dft", "energy_above_hull_meV_per_atom": 28}, "notes_on_the_results": {"notes": ["By their coarse meshes of k-points, the list's energies can be several meV off.", "Spins are opposed in half of the Mn–Mn pairs at 3.15 Å and in all at 4.46 Å. The spins form alternating (100) layers, 3.2 Å apart.", "This is the lowest state found from eight collinear starts. The list's distances and energies, per Mn, are from rougher runs with fewer k-points, on the structure relaxed from parallel spins. With the two compared states relaxed and with the full k-points, this state lies 74 meV per Mn below parallel spins. The list leaves out further states, from −1.7 up."]}}